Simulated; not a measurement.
{"formula": "BaMn2O(PO4)2", "space_group": "C2", "property": "electronic permittivity and Born charges", "method": {"name": "HSE06 perturbation theory, with the ions held, on the structure from r²SCAN+U (U = 1.7 eV on Mn), in its magnetic order", "program": "dft", "known_error": "In our tests of HSE06 on 15 magnetic insulators, beside four in which it gave no value or didn't finish, the electronic permittivity was typically 6% from the measured one, and no crystal's mean error was much over 10%, except in two compounds of Eu, whose values were 20 and 51% too high."}, "notes": ["The indices and the reflectance, at normal incidence, hold well below the gap and above the vibrations, and the polarisability is by Clausius and Mossotti's relation. A single permittivity is a mean over directions, and the single index and the reflectance follow from the mean electronic permittivity. The principal indices are listed lowest first, and the birefringence is their spread.", "Tensors have x along a and y in the plane of a and b, and a Born tensor is that of the atom at its site's listed position, with a row for each direction of the field. An element's sites are numbered in the structure's order.", "The structure's stability wasn't tested in HSE06.", "The remaining notes are on the crystal's structure and ground state.", "In our tests on oxides, the gap in r²SCAN with a U missed measured ones by 0.5 eV on average, and was about as often too wide as too narrow.", "r²SCAN+U can choose the wrong magnetic order, or give one to a crystal that really has none."], "caution": "The crystal's structure or ground state is in some doubt; see the notes after the results.", "values": {"electronic_permittivity": 3.17, "refractive_index": 1.78, "principal_refractive_indices": [1.707, 1.782, 1.854], "birefringence": 0.147, "reflectance_below_the_gap": 0.079, "electronic_polarisability_Å3_per_formula_unit": 18.7, "electronic_permittivity_tensor": [[3.43, 0, 0.05], [0, 2.91, 0], [0.05, 0, 3.19]], "born_charges_e": [{"site": "Ba", "mean": 2.89, "tensor": [[2.88, 0, 0.2], [0, 2.56, 0], [0.05, 0, 3.24]]}, {"site": "Mn", "mean": 3.04, "tensor": [[3.61, -0.53, -0.15], [-0.23, 2.56, -0.08], [0.07, -0.34, 2.95]]}, {"site": "P", "mean": 3.43, "tensor": [[3.49, 0.75, -0.23], [0.06, 3.63, -0.24], [-0.41, 0.21, 3.17]]}, {"site": "O1", "mean": -1.41, "tensor": [[-1.98, 0, -0.68], [0, -0.95, 0], [-0.61, 0, -1.31]]}, {"site": "O2", "mean": -1.8, "tensor": [[-2.5, 0.14, 0.28], [0.04, -1.23, 0.04], [0.46, 0.28, -1.66]]}, {"site": "O3", "mean": -1.73, "tensor": [[-1.42, 0.53, 0.53], [0.51, -1.66, 0.13], [0.11, 0.19, -2.1]]}, {"site": "O4", "mean": -1.92, "tensor": [[-1.77, -1.11, -0.57], [-0.66, -2.59, -0.19], [-0.49, -0.38, -1.41]]}, {"site": "O5", "mean": -1.76, "tensor": [[-1.85, 0, 0.37], [-0.13, -1.52, 0.22], [0.54, 0.29, -1.91]]}]}, "structure": {"cell": {"a": 8.942, "b": 4.941, "c": 8.478, "beta": 94.84}, "sites": [["Ba", "2a", 0, 0, 0], ["Mn", "4c", 0.1456, 0.4986, 0.6187], ["P", "4c", 0.1659, 0.4821, 0.2549], ["O", "2b", 0, 0.6779, 0.5], ["O", "4c", 0.0061, 0.4435, 0.7853], ["O", "4c", 0.2126, 0.3465, 0.4185], ["O", "4c", 0.2009, 0.787, 0.2568], ["O", "4c", 0.2527, 0.8309, 0.8671]], "relaxed_in": "r²SCAN+U (U = 1.7 eV on Mn)", "starting_structure": "a calculated one from the Materials Project"}, "ground_state": {"method": "r²SCAN+U", "program": "dft", "energy_above_hull_meV_per_atom": 30, "magnetic_order": "ferromagnetic", "kind_of_order_is_decided_in_this_method": false}, "notes_on_the_results": {"notes": ["The remaining notes are on the crystal's structure and ground state.", "The magnetic order is undecided, since the lowest states are too close to rank with confidence."]}, "run_times": {"this_property": ["HSE06 single point (14 atoms, 24 k-points, spin-polarised): 2.0 min on 16 vCPUs (AMD EPYC).", "HSE06 DFPT permittivity and Born charges with their ground state (14 atoms, 24 k-points, spin-polarised): 13 min on 16 vCPUs (AMD EPYC).", "Together these used 4.0 vCPU-hours."]}}